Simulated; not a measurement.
{"formula": "KMnHP3O10", "space_group": "C2/c", "property": "electric field gradients and quadrupole couplings", "method": {"name": "r²SCAN+U (U = 1.7 eV on Mn)", "program": "dft", "known_error": "In our tests on 74 crystals, none a known magnet or with a U, 83 quadrupole couplings lay typically 10% from the measured ones, but small ones can be far off, and in four salts with nearly degenerate d orbitals Fe's Mössbauer splittings were mostly 1.6 to 3 times too large."}, "notes": ["The gradients are for atoms at rest. Vzz is the tensor's principal value of largest size. A coupling is the size of eQVzz/h, for the isotope's tabulated quadrupole moment Q (Stone, IAEA, INDC(NDS)-0833, 2021). A site's number counts its element's sites in the structure's order.", "The gradients are those of the magnetic state, whose order, uneven filling of the orbitals or slight distortion can give a site a gradient or an asymmetry that the structure's symmetry forbids. Where it makes a site's atoms differ, the largest is given. An NQR line leaves out the hyperfine field of that order, which would split it.", "Our tests had no ²H. Where water or a CH₃, NH₃ or NH₄ group turns, a measured coupling is an average, and can be far smaller.", "The remaining notes are on the crystal's structure and ground state.", "In our tests on oxides, the gap in r²SCAN with a U missed measured ones by 0.5 eV on average, and was about as often too wide as too narrow.", "r²SCAN+U can choose the wrong magnetic order, or give one to a crystal that really has none."], "caution": "The crystal's structure or ground state is in some doubt; see the notes after the results.", "values": {"sites": {"K": {"Vzz_1e21_V_per_m2": 2.47, "asymmetry": 0.17, "isotope": "39K", "quadrupole_coupling_size_MHz": 3.6, "highest_NQR_line_MHz": 1.81}, "Mn": {"Vzz_1e21_V_per_m2": -6.77, "asymmetry": 0.41, "Vzz_axis": "towards a neighbouring O", "isotope": "55Mn", "quadrupole_coupling_size_MHz": 54.0, "highest_NQR_line_MHz": 15.7}, "H": {"Vzz_1e21_V_per_m2": 0.56, "asymmetry": 0.58, "isotope": "2H", "quadrupole_coupling_size_MHz": 0.039, "highest_NQR_line_MHz": 0.035}, "P1": {"Vzz_1e21_V_per_m2": -7.17, "asymmetry": 0.54}, "P2": {"Vzz_1e21_V_per_m2": 5.26, "asymmetry": 0.18}, "O1": {"Vzz_1e21_V_per_m2": 8.34, "asymmetry": 0.35, "isotope": "17O", "quadrupole_coupling_size_MHz": 5.16, "highest_NQR_line_MHz": 1.51}, "O2": {"Vzz_1e21_V_per_m2": 13.2, "asymmetry": 0.39, "isotope": "17O", "quadrupole_coupling_size_MHz": 8.15, "highest_NQR_line_MHz": 2.38}, "O3": {"Vzz_1e21_V_per_m2": 9.29, "asymmetry": 0.63, "isotope": "17O", "quadrupole_coupling_size_MHz": 5.75, "highest_NQR_line_MHz": 1.62}, "O4": {"Vzz_1e21_V_per_m2": 9.94, "asymmetry": 0.63, "isotope": "17O", "quadrupole_coupling_size_MHz": 6.15, "highest_NQR_line_MHz": 1.73}, "O5": {"Vzz_1e21_V_per_m2": 10.3, "asymmetry": 0.34, "isotope": "17O", "quadrupole_coupling_size_MHz": 6.35, "highest_NQR_line_MHz": 1.86}}}, "structure": {"cell": {"a": 12.197, "b": 8.177, "c": 9.253, "beta": 109.55}, "sites": [["K", "4e", 0, 0.0503, 0.25], ["Mn", "4c", 0.25, 0.25, 0], ["H", "4d", 0.25, 0.25, 0.5], ["P", "4e", 0, 0.6289, 0.25], ["P", "8f", 0.2078, 0.431, 0.294], ["O", "8f", 0.0654, 0.278, 0.8911], ["O", "8f", 0.0842, 0.4908, 0.6999], ["O", "8f", 0.18, 0.2859, 0.3788], ["O", "8f", 0.2161, 0.0599, 0.1], ["O", "8f", 0.2367, 0.1127, 0.8242]], "relaxed_in": "r²SCAN+U (U = 1.7 eV on Mn)", "starting_structure": "a calculated one from the Materials Project"}, "ground_state": {"method": "r²SCAN+U", "program": "dft", "energy_above_hull_meV_per_atom": 0, "magnetic_order": "antiferromagnetic"}, "notes_on_the_results": {"notes": ["By Löwdin's projections, Mn's d orbitals hold 4.91 electrons, and dxy + dx²−y² − (dxz + dyz)/2 − dz² is −0.46, with z along the axis of Vzz. These counts move charge from anions to cations, so they compare only between sites with like neighbours, and to about 0.03 electron. A positive imbalance makes Vzz more positive, but uneven p orbitals, which aren't counted, often outweigh it.", "The remaining notes are on the crystal's structure and ground state.", "The electrons with a U may settle in several states, and this is the lowest that a search found in this cell."]}, "run_times": {"this_property": ["r²SCAN+U single point with electric field gradients (64 atoms, 48 k-points, spin-polarised): 70 s on 16 vCPUs (AMD EPYC).", "r²SCAN+U single point (64 atoms, 48 k-points, spin-polarised): 91 s on 16 vCPUs (AMD EPYC).", "Together these used 43 vCPU-minutes."]}}